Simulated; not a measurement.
{"formula": "Be2C", "space_group": "Fm-3m", "property": "the elastic constants, and the bulk, shear and Young's moduli, in HSE06", "method": {"name": "small strains in HSE06, starting from the crystal as relaxed in HSE06", "program": "dft", "run_in": "HSE06", "as_run": ["The DFT code strained the relaxed crystal in HSE06. Its stresses are corrected for a coarse k-mesh by runs of r²SCAN."], "in_general": "The crystal is relaxed in HSE06, with D3 dispersion if its ground state is in HSE06+D3 or has layers, chains or molecules, and strained slightly along each independent direction, in its magnetic order. Each cell's atoms are relaxed on a coarse k-mesh, and r²SCAN's change of stress on a fine one corrects for that, except in magnetic, correlated or nearly gapless insulators. The moduli are Hill's means at 0 K. The DFT code relaxes the crystal and each strained cell's atoms, and gives the stresses. Our own scripts combine them and fit the constants."}, "notes": ["The DFT code strained the relaxed crystal in HSE06. Its stresses are corrected for a coarse k-mesh by runs of r²SCAN."], "structure": {"cell": {"a": 4.306}, "sites": [["Be", "8c", 0.25, 0.25, 0.25], ["C", "4a", 0, 0, 0]], "relaxed_in": "HSE06", "starting_structure": "a measured one from the Crystallography Open Database"}, "values": {"bulk_modulus_in_HSE06_in_GPa": 213, "shear_modulus_in_HSE06_in_GPa": 248, "Young's_modulus_in_HSE06_in_GPa": 537}, "notes_on_the_results": {"notes": ["Elastic constants in GPa (atoms relaxed under strains of about 1%): C₁₁ = 613, C₁₂ = 13.6, C₄₄ = 219.", "A polycrystal, by Hill's mean: bulk modulus 213 GPa, shear modulus 248 GPa, Young's modulus 537 GPa, Poisson's ratio 0.08.", "Held at the hybrid's lattice and not its own, and with its atoms relaxed, r²SCAN gives a bulk modulus of 215 GPa and a shear modulus of 249 GPa."]}, "run_times": {"this_calculation": ["r²SCAN relaxation in a fixed cell for the elastic constants, 3 runs (3 atoms, 10×10×10 k-mesh): from 1 s (1 step) to 3 s (3 steps) on 4 vCPUs (AMD EPYC), summing to 7 s.", "HSE06 relaxation in a fixed cell for the elastic constants, 2 runs (3 atoms, 6×6×6 k-mesh, 3 steps): 5 to 8 s each on 16 vCPUs (AMD EPYC).", "r²SCAN single point for the elastic constants, 4 runs (3 atoms): from 1 s (6×6×6 k-mesh) to 1 s (10×10×10 k-mesh) on 4 vCPUs (AMD EPYC), summing to 4 s.", "Together these used 4.2 vCPU-minutes."]}}